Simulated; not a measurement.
{"formula": "LaC2", "space_group": "I4/mmm", "property": "relaxed structure and ground state", "method": {"name": "rVV10", "program": "VASP 6.6.1", "in_general": "The crystal is relaxed with density functional theory in VASP, a plane-wave PAW code, using rVV10, a nonlocal van der Waals functional, with spin. DFT starts from a learned potential's guess (PET-MAD or PET-OMat) where that lies near the starting structure, and from the starting structure too where the guess goes far. A few collinear magnetic orders are tried wherever a moment survives, and the relaxation keeps the starting symmetry unless such an order lowers it. All this is at 0 K, for perfectly ordered crystals, without zero-point energy, spin–orbit coupling or a Hubbard U. VASP gives the energies, forces and stresses, and our own optimiser moves the atoms and the cell, with the stress corrected for the finite cutoff."}, "values": {"volume_Å3_per_atom": 17.41, "density_g_per_cm3": 5.18, "formation_energy_eV_per_atom": -0.249, "band_gap_eV": 0.0, "magnetic_order": "none"}, "structure": {"cell": {"a": 3.975, "c": 6.61}, "sites": [["La", "2a", 0, 0, 0], ["C", "4e", 0, 0, 0.4023]], "relaxed_in": "rVV10", "starting_structure": "a measured one from the Crystallography Open Database", "before_relaxation": {"space_group": "I4/mmm", "cell": {"a": 3.934, "c": 6.572}, "sites": [["La", "2a", 0, 0, 0], ["C", "4e", 0, 0, 0.403]]}}, "measured": ["Measured at an unlisted temperature: a = 3.934 Å and c = 6.572 Å (Atoji et al., Journal of the American Chemical Society 80, 1804, 1958; COD 4124622). The relaxed volume is 2.7% larger. In the measured cell, the relaxed fractional coordinates put every atom within 0.01 Å of its measured place."], "notes_on_the_results": {"notes": ["Relaxed LaC₂: space group I4/mmm, 3 atoms in the primitive cell, 17.41 Å³ per atom, 5.18 g/cm³", "Neighbours: La has 10 C (2 at 2.66 and 8 at 2.88 Å) and 4 La at 3.98 Å. C has 1 C at 1.29 Å and 5 La (1 at 2.66 and 4 at 2.88 Å).", "Formation energy: −0.249 eV per atom, from double hcp La (space group P6_3/mmc) and graphite (space group P6_3/mmc).", "Magnetism: no moments. No lower state came from starting with parallel spins.", "Band gap (rVV10): none, so it is a metal. The density of states at the Fermi level, averaged over about 0.1 eV, is 0.36 per eV per atom."]}, "run_times": {"this_calculation": ["VASP, rVV10 single point, 3 runs (3 atoms, light settings): from 12 s (432 k-points) to 40 s (5×5×5 k-mesh, spin-polarised) on 16 vCPUs, summing to 76 s.", "The learned potential PET-OMat, finite-difference Hessian to precondition DFT's relaxation, 2 runs (3 atoms): 9 to 11 s each on 4 vCPUs (Intel Xeon).", "VASP, rVV10 relaxation, 2 runs (3 atoms): 52 s (432 k-points, 4 steps) and 93 s (2,048 k-points, 3 steps) on 16 vCPUs (AMD EPYC).", "VASP, rVV10 single point with band energies (3 atoms, 800 k-points, bands at 194 k-points): 40 s on 16 vCPUs (AMD EPYC).", "Together these used 71 vCPU-minutes."]}}